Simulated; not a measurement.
{"formula": "Bi4VTe7", "space_group": "P-3m1", "property": "magnetocrystalline anisotropy and orbital moments", "method": {"name": "r²SCAN with spin–orbit coupling, in the projected form, by second variation", "program": "dft", "known_error": "On insulators with first-row d³ or high-spin d⁵ ions in our tests, it missed the measured anisotropy by up to 0.35 meV per magnetic atom. On eight of those in the DFT code, second variation missed by up to 0.13 meV, which was half of that crystal's measured value, and gave the wrong sign for one with a tiny anisotropy. r²SCAN has no unique form for spins that can tilt. On 60 random magnets with small cells, in the DFT code but with older PAW data and coarser k-meshes, the spin–orbit part in its multicollinear form, which we trust less, differed from the projected form's by a median of 21%, and had the other sign for 6. In the projected form, second variation came within 10% of self-consistent runs for 56 of the 58 of those that had both."}, "notes": ["These values belong to the calculated collinear order, which may well not be the real one, and another order would have others.", "With so heavy an element, second variation can be a third off a self-consistent result.", "The anisotropy is for 0 K, and includes the dipolar energy. We haven't tested the orbital moments against measurements.", "An element's sites are numbered as they come in the structure.", "The remaining notes are on the crystal's structure and ground state.", "Without spin–orbit coupling, the gap in r²SCAN+rVV10 of a compound of Pb, Bi or Po can be far wider than the real one, as it is in PbTe and Bi₂Te₃.", "With spin–orbit coupling a gap in r²SCAN+rVV10 is usually too narrow, so it needn't be nearer the real one than the gap without.", "r²SCAN+rVV10 can choose the wrong magnetic order, or give one to a crystal that really has none."], "caution": "Some of these results are doubtful; see the notes after them.", "values": {"anisotropy_constant_MJ_per_m3": -0.071, "anisotropy_energy_meV_per_magnetic_atom": -0.17, "easy_plane_at_right_angles_to": "c", "direction_is_clear_of_the_known_error": false, "spin_magnetisation_T": 0.09, "orbital_moments_μB": {"spins along c": {"V": -0.009, "Te2": 0.004, "Te4": 0.005}, "spins along a": {"V": -0.037, "Te2": 0.003, "Te4": 0.005}}}, "structure": {"cell": {"a": 4.337, "c": 24.311}, "sites": [["Bi", "2d", "1/3", "2/3", 0.1478], ["Bi", "2d", "1/3", "2/3", 0.4151], ["V", "1a", 0, 0, 0], ["Te", "1b", 0, 0, 0.5], ["Te", "2c", 0, 0, 0.2185], ["Te", "2d", "1/3", "2/3", 0.6564], ["Te", "2d", "1/3", "2/3", 0.9401]], "relaxed_in": "r²SCAN+rVV10", "starting_structure": "a calculated one from the Open Quantum Materials Database"}, "ground_state": {"method": "r²SCAN+rVV10", "program": "dft", "energy_above_hull_meV_per_atom": 23, "magnetic_order": "ferromagnetic", "kind_of_order_is_decided_in_this_method": false}, "notes_on_the_results": {"notes": ["Spin–orbit coupling is added to the collinear state by second variation. In r²SCAN the spin moments within atomic spheres are V 2.71, Te4 −0.03 μB. Without spin–orbit coupling, and on a rough k-mesh, the gap is about 0.6 eV.", "The spins come out lying in the plane at right angles to c. Along c they cost 0.175 meV per magnetic atom more, so K = −0.071 MJ/m³, to within about 0.022 from the k-points and their smearing. In our tests on insulators semilocal functionals have missed by as much as this K, so which direction is easiest is in some doubt.", "In meV per magnetic atom, the energy along a less that along c is made of −0.132 from spin–orbit coupling in second variation and −0.043 from the dipolar fields between the atoms (without a sample's shape). Half the change in each element's spin–orbit energy is Bi −0.003, V −0.150, Te +0.095. That splits what two elements cause together equally between them, and would add up to the first part if second order were exact. Here the shares add up to −0.057, which is far from it, so they are at best a rough guide to which element causes the anisotropy.", "Orbital moments are means over a site's atoms, projected on orthogonalised (Löwdin) atomic orbitals, in second variation, and positive where parallel to the atom's spin.", "The anisotropy field 2|K|/M would be 2.01 T, but no field, magnetic hardness or energy product is given as a value where μ₀M is under 0.2 T.", "The dipolar part is summed over the spin density of the run without spin–orbit coupling. It leaves out each atom's field on itself, taking an atom to be all the points that lie nearest to it. With touching spheres as the atoms, it would be −0.041 meV per magnetic atom, in place of −0.043.", "In its projected form, r²SCAN sees the spin density only along the direction that is being tested, so a tilt of the spins away from that direction has no exchange field.", "By the DFT code's own check, second variation's spin–orbit part may be off even in sign, through terms of higher order in the coupling or too coarse a k-mesh.", "The finest k-mesh has 288 points, with a smearing of 0.05 eV. The directions are compared by their free energies at that smearing. The PAW data and the cutoff, of 429 eV, are the defaults of the DFT code.", "The remaining notes are on the crystal's structure and ground state.", "The magnetic order is undecided, since the lowest states are too close to rank with confidence."]}, "run_times": {"this_property": ["r²SCAN single point (12 atoms, 36 k-points, spin-polarised): 32 s on 4 vCPUs (Intel Xeon).", "NumPy and SciPy, dipolar sum over the spin density: 20 s on 4 vCPUs (Intel Xeon).", "r²SCAN single point with force-theorem magnetic anisotropy, continued from the converged state, 2 runs (12 atoms, 36 k-points, spin-polarised): 78 s and 3.6 min (288-point k-mesh for the non-self-consistent bands) on 4 vCPUs (Intel Xeon).", "Together these used 23 vCPU-minutes."]}}